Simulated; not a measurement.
{"formula": "ZnSn2F6", "space_group": "C2/m", "property": "effective masses", "method": {"name": "r²SCAN+rVV10 without spin–orbit coupling or phonons, as the bare bands' conductivity masses, averaged over each edge's carriers at 300 K", "program": "The DFT code and BoltzTraP2 26.3.1", "known_error": "We have no test on bands as narrow as its holes', whose masses depend strongly on the functional, and whose real carriers often hop as small polarons, while in our tests the electrons' masses of 12 semiconductors were 8% off HSE06's."}, "notes": ["A carrier's mass is the harmonic mean over directions.", "The distance to the next band is the least at one k-point, among the states within 0.1 eV of the edge.", "Spin–orbit coupling on its heavy atoms can change the masses markedly.", "Coordinates of k are in the reciprocal axes of the conventional cell.", "The remaining notes are on the crystal's structure and ground state.", "The gap of a halide in r²SCAN+rVV10 is typically 25 to 35% too narrow, by our tests."], "structure": {"cell": {"a": 9.542, "b": 3.394, "c": 8.16, "beta": 102.99}, "sites": [["Zn", "2a", 0, 0, 0], ["Sn", "4i", 0.2133, 0, 0.6952], ["F", "4i", 0.1254, 0, 0.2323], ["F", "4i", 0.3522, 0, 0.5163], ["F", "4i", 0.3814, 0, 0.0386]], "relaxed_in": "r²SCAN+rVV10", "starting_structure": "a calculated one from the Alexandria database"}, "values": {"electron_mass_mₑ": 0.8, "electron_masses_by_direction_mₑ": {"at 12° from the normal to the bc plane": 0.52, "along b": 0.71, "at 12° from c": 2.5}, "electron_mass_within_layers_mₑ": 0.78, "electron_density_of_states_mass_mₑ": 1.0, "effective_density_of_conduction_states_at_300_K_per_cm3": 2.6e+19, "conduction_bottom_at": "zone-boundary point k = (1, 0, 0)", "distance_to_the_next_conduction_band_eV": 0.94, "hole_mass_mₑ": 4.8, "hole_masses_by_direction_mₑ": {"at 2° from c": 3.2, "at 2° from the normal to the bc plane": 5.4, "along b": 7.6}, "hole_mass_within_layers_mₑ": 5.0, "hole_density_of_states_mass_mₑ": 9.4, "effective_density_of_valence_states_at_300_K_per_cm3": 7.2e+20, "valence_top_at": "near k = (1, 0.3, 0)", "distance_to_the_next_valence_band_eV": 0.0}, "ground_state": {"method": "r²SCAN+rVV10", "program": "dft", "energy_above_hull_meV_per_atom": 104, "magnetic_order": "none"}, "notes_on_the_results": {"notes": ["The remaining notes are on the crystal's structure and ground state.", "Another structure of this formula, one from Alexandria in space group P2_1/c, lies 67 meV per atom below the crystal."]}, "run_times": {"this_property": ["r²SCAN+rVV10 single point with band energies, 5 runs (9 atoms, 80 k-points): from 6 s (bands at 266 k-points) to 12 s (bands at 320 k-points) on 16 vCPUs (AMD EPYC), summing to 40 s.", "r²SCAN+rVV10 single point with band energies (9 atoms, 80 k-points, bands at 1 k-point): 5 s on 4 vCPUs (AMD EPYC).", "BoltzTraP2, band interpolation and Boltzmann transport (9 atoms, 4 bands, 645 irreducible k-points): 8 s on 4 vCPUs (AMD EPYC).", "Together these used 12 vCPU-minutes."]}}